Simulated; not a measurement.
{"formula": "GeAsSe", "space_group": "Pnna", "property": "a dopant's or impurity's charge states, levels and formation energy", "of": {"defect": "interstitial Li"}, "series": ["Guests between the atoms in GeAsSe (Pnna)", "Li between the atoms in different crystals"], "results": {"r²SCAN+rVV10": {"method": {"name": "r²SCAN+rVV10 supercell at one k-point, searched from several starting structures in PBEsol, corrected for its size, and set against HSE06's band edges", "program": "VASP 6.6.1 for the supercells and the alignment of the band edges, and our DFT code for the host's permittivities, gap in HSE06 and competing phases, with our own scripts for the search, the relaxations and the size correction", "known_error": "As it's run here, against 10 measured levels of interstitials (all in Si or Ge), this method was 0.08 eV off on average, or 7% of the gap (18% at worst), where guessing mid-gap is 27% off. Any that it didn't find in the gap (2) count as at its edge. That passed our mark. The tests of the method as it's run here weren't blind: the calculation, and our rules for which values count, were refined after results on those cases had been seen, though nothing was fitted to them. Formation energies were checked only for 8 interstitial 3d metals in Si, and were 0.43 eV (16%) from measured ones on average, and mostly too low.", "formation_energies": "They are VASP's, and aren't shifted to our DFT code's, since no repeat in that code gave one. Only one of the host's elements is set by our DFT code's formation energy of the host. VASP's PAW files here are lighter, and on 247 binary compounds such files' formation energies differed from our DFT code's by 2% on average, but by up to 0.6 eV an ion in oxides."}, "values": {"stable_charges": null, "transition_levels": null, "formation_energy_with_fermi_level_at_valence_band_top_eV": null, "formation_energy_with_fermi_level_in_mid_gap_eV": null}}, "HSE06": {"method": {"name": "HSE06 supercell at one k-point, with the atoms relaxed from where r²SCAN+rVV10 left them after a search in PBEsol, and corrected for its size", "program": "Our DFT code, after the semilocal runs in VASP 6.6.1, with our own scripts for the search, the relaxations and the size correction", "known_error": "As it's run here, against 9 measured levels of interstitials (all in Si or Ge), this method was 0.13 eV off on average, or 12% of the gap (28% at worst), where guessing mid-gap is 26% off. Any that it didn't find in the gap (2) count as at its edge. That missed our pass mark, since it lacked over a fifth of the levels. It gave no value for 1 more. The tests of the method as it's run here weren't blind: the calculation, and our rules for which values count, were refined after results on those cases had been seen, though nothing was fitted to them."}, "values": {"stable_charges": null, "transition_levels": null}}, "DD-RSH-CAM": {"method": {"name": "DD-RSH-CAM supercell at one k-point, with the atoms relaxed from where r²SCAN+rVV10 left them after a search in PBEsol, and corrected for its size", "program": "Our DFT code, after the semilocal runs in VASP 6.6.1, with our own scripts for the search, the relaxations and the size correction", "known_error": "As it's run here, against 9 measured levels of interstitials (all in Si or Ge), this method was 0.23 eV off on average, or 20% of the gap (54% at worst), and mostly too high, where guessing mid-gap is 26% off. Any that it didn't find in the gap (2) count as at its edge. That missed our pass mark, since it lacked over a fifth of the levels. It gave no value for 1 more. The tests of the method as it's run here weren't blind: the calculation, and our rules for which values count, were refined after results on those cases had been seen, though nothing was fitted to them."}, "values": {"stable_charges": null, "transition_levels": null}}}, "agreement": "No functional gave this defect settled charges or levels, so there are none to compare.", "explaining_quantities": {"about": "These are for the first supercell, and the charges that came out stable, except those whose energy is only an estimate. Each functional relaxes from the last one's structure, and stops once it's predicted to gain under 8 meV more (16 in r²SCAN, after its first step), so distances may be a few hundredths of an Å off its own minimum, or still the last one's. One k-point can split bonds that should be equal, by as much as 6% for a soft centre in a narrow gap, and so a splitting of that size doesn't show a real distortion. A guest's move off its site may be false too. Orbitals are Kohn–Sham ones at the supercell's one k-point, which misses the band edges, and count from that functional's own valence-band top with no correction for the cell's charge, so they aren't transition levels. The nearest atoms needn't all be bonded.", "host_band_edges_on_r²SCAN+rVV10's_structure_with_the_mean_potentials_aligned": {"r²SCAN+rVV10": {"valence_band_top_eV": 0.0, "conduction_band_bottom_eV": 1.8}, "HSE06": {"valence_band_top_eV": -0.23, "conduction_band_bottom_eV": 2.04}}, "r²SCAN+rVV10": {"moments_and_shares": "within VASP's atomic spheres", "by_charge": {"+1": {"is_settled": false, "nearest_atoms_Å": {"Se": [2.52, 2.53, 2.61, 2.62]}, "largest_move_of_a_host_atom_Å": 0.22, "the_cell's_moment_μB": 0, "highest_filled_orbital": {"eV": -0.1, "percent_on_the_guest": 0}, "lowest_empty_orbital": {"eV": 1.94, "percent_on_the_guest": 0}}, "-1": {"is_settled": false, "nearest_atoms_Å": {"Se": [2.53, 2.53, 2.53, 2.66]}, "largest_move_of_a_host_atom_Å": 0.36, "the_cell's_moment_μB": 0, "highest_filled_orbital": {"eV": 1.14, "percent_on_the_guest": 0}, "lowest_empty_orbital": {"eV": 1.84, "percent_on_the_guest": 0}}}}, "HSE06": {"moments_and_shares": "Hirshfeld's and Voronoi's, in our DFT code", "by_charge": {"+1": {"is_settled": false, "nearest_atoms_Å": {"Se": [2.53, 2.53, 2.61, 2.61]}, "largest_move_of_a_host_atom_Å": 0.22, "the_cell's_moment_μB": 0, "highest_filled_orbital": {"eV": -0.15, "percent_on_the_guest": 0}, "lowest_empty_orbital": {"eV": 2.45, "percent_on_the_guest": 1}}, "-1": {"is_settled": false, "nearest_atoms_Å": {"Se": [2.53, 2.54, 2.54, 2.65]}, "largest_move_of_a_host_atom_Å": 0.36, "the_cell's_moment_μB": 0, "highest_filled_orbital": {"eV": 1.27, "percent_on_the_guest": 1}, "lowest_empty_orbital": {"eV": 2.33, "percent_on_the_guest": 0}}}}, "DD-RSH-CAM": {"moments_and_shares": "Hirshfeld's and Voronoi's, in our DFT code", "by_charge": {"+1": {"is_settled": false, "nearest_atoms_Å": {"Se": [2.53, 2.53, 2.61, 2.61]}, "largest_move_of_a_host_atom_Å": 0.22, "the_cell's_moment_μB": 0, "highest_filled_orbital": {"eV": -0.16, "percent_on_the_guest": 0}, "lowest_empty_orbital": {"eV": 2.6, "percent_on_the_guest": 1}}, "-1": {"is_settled": false, "nearest_atoms_Å": {"Se": [2.53, 2.53, 2.54, 2.65]}, "largest_move_of_a_host_atom_Å": 0.35, "the_cell's_moment_μB": 0, "highest_filled_orbital": {"eV": 1.28, "percent_on_the_guest": 1}, "lowest_empty_orbital": {"eV": 2.49, "percent_on_the_guest": 0}}, "-2": {"is_settled": false, "nearest_atoms_Å": {"Se": [2.52, 2.52, 2.53, 2.65]}, "largest_move_of_a_host_atom_Å": 0.37, "the_cell's_moment_μB": 1, "moment_on_the_guest_μB": 0.0, "highest_filled_orbital": {"eV": 1.62, "percent_on_the_guest": 0}, "lowest_empty_orbital": {"eV": 2.25, "percent_on_the_guest": 0}}}}}, "structure": {"host": {"relaxed_in": "r²SCAN+rVV10", "relaxed_by": "our DFT code", "cell": {"a": 5.086, "b": 10.189, "c": 11.909}, "sites": [["Ge", "4c", 0.25, 0, 0.2344], ["Ge", "4d", 0.7054, 0.25, 0.25], ["As", "8e", 0.0785, 0.5855, 0.8689], ["Se", "8e", 0.0714, 0.6565, 0.3899]], "starting_structure": "a measured one from the Crystallography Open Database"}, "defect_in_r²SCAN+rVV10": {"supercell_vectors_Å": [[10.172, 0.0, 0.0], [0.0, 10.189, 0.0], [0.0, 0.0, 11.909]], "the_16_nearest_atoms_from_the_guest_by_charge_Å": {"+1, not settled": [["Se", -1.66, 1.61, 1.0], ["Se", 1.66, -1.64, 0.98], ["Se", -0.81, -1.64, -1.86], ["Se", 0.74, 1.7, -1.85], ["Ge", -0.02, 0.02, -3.37], ["Ge", 2.56, 0.0, 2.47], ["Ge", -2.58, -0.03, 2.47], ["Ge", -0.21, 2.57, 2.67], ["Ge", 0.19, -2.61, 2.63], ["Se", 3.43, 1.56, 0.94], ["Se", -3.43, -1.59, 0.92], ["As", 0.85, 0.84, 4.06], ["As", -0.9, -0.92, 4.05], ["As", 0.88, 4.2, 1.2], ["As", -0.87, -4.27, 1.16], ["Se", 4.12, -1.56, -1.71]], "-1, not settled": [["Se", -0.6, -1.62, -1.84], ["Se", -1.69, 1.55, 1.07], ["Se", 1.68, -1.6, 1.0], ["Se", 0.84, 1.68, -1.88], ["Ge", 0.06, 0.02, -3.41], ["Ge", 2.58, 0.03, 2.5], ["Ge", -2.58, -0.04, 2.66], ["Ge", -0.21, 2.55, 2.68], ["Ge", 0.25, -2.64, 2.64], ["Se", 3.29, 1.59, 0.9], ["Se", -3.42, -1.5, 0.98], ["As", 0.87, 0.84, 4.1], ["As", -0.83, -0.99, 4.11], ["As", 0.93, 4.12, 1.18], ["As", -0.75, -4.28, 1.09], ["Se", -4.06, 1.5, -1.76]]}}}, "notes": {"on all the methods": ["Charges from +1 to −3 were calculated, in a supercell of 48 atoms whose images lie 10.2 Å apart. There, at one mean-value k-point, away from Γ, VASP relaxed 31 defect structures with PBEsol, and then, with r²SCAN+rVV10, the best at each charge that the defect held. A relaxation stops, often at its first step in the second functional, once it is predicted to gain under 4 meV more in the first or 8 meV in the second (16 after its first step), and that gain is counted. One that runs out of steps may have up to 50 meV left. The size correction (after Kumagai and Oba) uses a static permittivity of 7.4 to 12.9 by axis.", "Only its likeliest places were calculated, so a lower one may have been missed.", "A guest that takes a host atom's site, and leaves that atom between the others, can count as this defect too, but the search often misses such forms. The values aren't compared with those of the two as separate defects, which may cost less.", "Only the nearest neighbours are listed, so longer bonds may be left out.", "Every value leaves out spin–orbit coupling, which in r²SCAN+rVV10 narrows the host's gap by 0.02 eV (1%).", "The host was relaxed with its symmetry kept. On a coarser k-mesh that both codes took, VASP's gap with the supercell's PAW files differs from our DFT code's in HSE06 by −0.019 eV (−0.8%), and in DD-RSH-CAM by −0.036 eV (−1.5%).", "DD-RSH-CAM's share of exact exchange comes from the electronic permittivity in r²SCAN, and wasn't made self-consistent. Fitted to the screening in the random-phase approximation on r²SCAN's bands, its inverse range is 1.19 Å⁻¹.", "The search can miss a lower structure. In the quickest 59 settled defects of a random sample, twelve further random starting structures at each charge that they held lowered the least energy at some Fermi level by over 0.1 eV in 8, in r²SCAN's first supercell, and by up to 1.3 eV (26% of that gap). This record's search had no such random structures.", "To scale any error here, 0.1 eV is 4.4% of this crystal's gap in HSE06. The tests and other runs of ours that the methods' notes cite mostly used earlier builds of the programs."], "on r²SCAN+rVV10": ["The band edges are HSE06's, by our DFT code, 2.3 eV apart, with the top placed by VASP. Aligned by the mean electrostatic potential, HSE06's valence-band top lies 0.23 eV below r²SCAN+rVV10's, and its conduction-band bottom 0.24 eV above r²SCAN+rVV10's, whose gap is 1.80 eV with the supercell's settings. Unless it is said below, a deep level stays put while those edges move, so its depth changes by that edge's shift.", "The defect's levels aren't settled, since at a charge of −3 a rearrangement reached the far half of the cell. Started from the same rearrangement, the perfect supercell gains nothing that matters in PBEsol, so the rearrangement is the defect's own, and reaches too far for this cell.", "The study goes on without counting those runs of the defect, so none of the numbers below is settled. As the Fermi level rises through the gap, the defect's charge goes from +1 to −1. (+1/−1) lies 1.86 eV above the valence-band top and 0.41 eV below the conduction-band bottom. It takes more than one electron at once, and there the charge 0 lies 0.32 eV higher. But the electron at 0 is taken to move with the conduction-band bottom, and those at −1 aren't, in much the same structure, so a negative U isn't shown. A missing state could only deepen the donor level.", "At a charge of +1, it has 4 Se at 2.52 to 2.62 Å. At a charge of −1, it has 4 Se at 2.53 to 2.66 Å.", "Formation energy, not settled: 0.37 eV with the Fermi level in mid-gap (−0.77 eV at the valence-band top and 0.68 eV at the conduction-band bottom), under the conditions of growth that favour the defect most, with a chemical potential, counted from the element at 0 K, of −1.93 eV for Li, in equilibrium with solid GeAs from the Materials Project, solid GeAs₂ from the Materials Project and solid Li₄GeSe₄ (structure by analogy). Where the energy is below zero, the defect would form until it had moved the Fermi level.", "At a charge of −1 the defect can capture a hole from the valence-band top, which frees 1.54 eV. Its luminescence isn't settled, since its levels aren't, so these numbers are only for information. The atoms then move, by 5.6 amu^½ Å in mass-weighted distance, and give 0.34 eV to phonons, so the emission peaks at 1.20 eV. By the forces that set off that motion, the phonons' mean energy is 15 meV, and so the Huang–Rhys factor is 22. That makes the band 0.17 eV wide at half its height in the cold, and 0.31 eV at 300 K. The two states' parabolas cross 1.1 eV up, which is the classical barrier to capture without light. Any error in HSE06's gap passes into these energies. This capture is at the level (0/−1), 1.54 eV above the valence-band top and 0.73 eV below the conduction-band bottom. That isn't among the levels above, since the state at a charge of 0 misses being stable by 0.32 eV where it comes nearest. In that state, with one unpaired electron and 59% of the atoms' spin on two Ge and four As, it has 4 Se at 2.52 to 2.65 Å.", "At a charge of −3 at least one starting structure didn't settle, or moved atoms too far out for this cell, and is left out. At a charge of −1 the defect has more electrons than its kind usually holds. The extra electrons may be trapped on the host's atoms beside it, and no run shows whether they would be lower if trapped far away.", "These further numbers aren't settled. Another state at a charge of −3 isn't counted, since a rearrangement reached the far half of the cell. If it is counted, then by r²SCAN+rVV10's own states, at +1, 0, −1, −2 and −3, (−1/−3) lies 0.11 eV below the conduction-band bottom.", "The chemical potentials rest on energies at 0 K in r²SCAN+rVV10, by our DFT code, of the elements, the host and any competing phases, each relaxed within its symmetry and searched for lower magnetic states in small cells. Those phases were picked from lists of known and predicted crystals by earlier calculations and learned potentials' estimates, so one may have been missed. Unmeasured cells that seem to be only the host with a little of the guest weren't counted.", "The potentials depend on a compound of which our lists have no measured structure. If it isn't really so stable, the defect would usually cost less."], "on HSE06": ["The defect's levels aren't settled, since at a charge of −3 a rearrangement reached the far half of the cell. Started from the same rearrangement, the perfect supercell gains nothing that matters in PBEsol, so the rearrangement is the defect's own, and reaches too far for this cell. The study goes on without counting those runs of the defect, so none of the numbers below is settled.", "Our DFT code then relaxed the perfect cell and six of the defect's structures in HSE06, on the same lattice but without dispersion forces. The perfect cell's atoms moved by up to 0.03 Å, which gained 0.04 eV, and the defect's structures were given the same moves beforehand. The valence-band top and the gap of 2.29 eV are HSE06's by our DFT code for the crystal's own cell, whose atoms were relaxed likewise, but on a k-mesh and with its symmetry kept. That widened the gap by 0.02 eV.", "At each structure's end our DFT code searched for a lower electronic state, with the net spin free. The atoms were held in that search, so it can miss a state that is lower only once they have moved. For the states that count it found none more than 0.03 eV lower.", "As the Fermi level rises through the gap, the defect's charge goes from +1 to −1. (+1/−1) lies 1.96 eV above the valence-band top and 0.32 eV below the conduction-band bottom. It takes more than one electron at once (negative U), and there the charge 0 lies 0.13 eV higher.", "Counting from the valence-band top, the study from r²SCAN+rVV10's energies, in HSE06's gap of 2.27 eV on r²SCAN's structure, has (+1/−1) at 1.86 eV.", "At a charge of +1, it has 4 Se at 2.53 to 2.61 Å. At a charge of −1, it has 4 Se at 2.53 to 2.65 Å.", "The defect's own relaxation in HSE06 gained 0.02 eV at +1, 0.03 eV at 0, 0.04 eV at −1, 0.04 eV at −2 and 0.04 eV at −3.", "At a charge of −1 the defect can capture a hole from the valence-band top, which frees 1.84 eV. Its luminescence isn't settled, since its levels aren't, so these numbers are only for information. The atoms then move, by 5.8 amu^½ Å in mass-weighted distance, and give 0.36 eV to phonons, so the emission peaks at 1.48 eV. By the forces that set off that motion, the phonons' mean energy is 15 meV, and so the Huang–Rhys factor is 24. That makes the band 0.17 eV wide at half its height in the cold, and 0.33 eV at 300 K. The two states' parabolas cross 1.5 eV up, which is the classical barrier to capture without light. Any error in HSE06's gap passes into these energies. This capture is at the level (0/−1), 1.84 eV above the valence-band top and 0.45 eV below the conduction-band bottom. That isn't among the levels above, since the state at a charge of 0 misses being stable by 0.13 eV where it comes nearest. In that state, with one unpaired electron and 55% of the atoms' spin on four As and two Ge, it has 4 Se at 2.52 to 2.65 Å.", "At a charge of −3 at least one starting structure didn't settle, or moved atoms too far out for this cell, and is left out. At a charge of −1 the defect has more electrons than its kind usually holds. The extra electrons may be trapped on the host's atoms beside it, and no run shows whether they would be lower if trapped far away.", "These further numbers aren't settled. Another state at a charge of −3 isn't counted, since a rearrangement reached the far half of the cell before the hybrid's own relaxation. If it is counted, then by HSE06's own states, at +1, 0, −1, −2 and −3, (−1/−3) lies 0.04 eV below the conduction-band bottom."], "on DD-RSH-CAM": ["The defect's levels aren't settled, since at a charge of −3 a rearrangement reached the far half of the cell. Started from the same rearrangement, the perfect supercell gains nothing that matters in PBEsol, so the rearrangement is the defect's own, and reaches too far for this cell. The study goes on without counting those runs of the defect, so none of the numbers below is settled.", "Our DFT code then relaxed the perfect cell and six of the defect's structures in DD-RSH-CAM, on the same lattice but without dispersion forces. The perfect cell's atoms moved by up to 0.02 Å, which gained 0.03 eV, and the defect's structures were given the same moves beforehand. The valence-band top and the gap of 2.46 eV are DD-RSH-CAM's by our DFT code for the crystal's own cell, whose atoms were relaxed likewise, but on a k-mesh and with its symmetry kept. That widened the gap by 0.01 eV. DD-RSH-CAM's share of exact exchange falls from 100% at short range to 12% at long range, which is the inverse of the crystal's electronic permittivity, and is half way between at 0.4 Å.", "At each structure's end our DFT code searched for a lower electronic state, with the net spin free. The atoms were held in that search, so it can miss a state that is lower only once they have moved. For the states that count it found none more than 0.03 eV lower.", "As the Fermi level rises through the gap, the defect's charge goes from +1 to −1, then −2. (+1/−1) lies 2.05 eV above the valence-band top and 0.41 eV below the conduction-band bottom. It takes more than one electron at once (negative U), and there the charge 0 lies 0.12 eV higher. (−1/−2) lies 2.39 eV above the valence-band top and 0.07 eV below the conduction-band bottom.", "Counting from the valence-band top, the study from r²SCAN+rVV10's energies, in HSE06's gap of 2.3 eV, has (+1/−1) at 1.86 eV. That puts (+1/−1) 0.41 eV below HSE06's conduction-band bottom.", "At a charge of +1, it has 4 Se at 2.53 to 2.61 Å. At a charge of −1, it has 4 Se at 2.53 to 2.65 Å. At a charge of −2, with one unpaired electron and 55% of the atoms' spin on four As and two Ge, it has 4 Se at 2.52 to 2.65 Å.", "The defect's own relaxation in DD-RSH-CAM gained 0.02 eV at +1, 0.02 eV at 0, 0.03 eV at −1, 0.03 eV at −2 and 0.04 eV at −3. At a charge of −2 a carrier has a wide orbital, which in so small a cell gains up to 0.20 eV too much by exchange with itself, so it may be bound that much less.", "At a charge of −1 the defect can capture a hole from the valence-band top, which frees 1.93 eV. Its luminescence isn't settled, since its levels aren't, so these numbers are only for information. The atoms then move, by 5.8 amu^½ Å in mass-weighted distance, and give 0.36 eV to phonons, so the emission peaks at 1.57 eV. By the forces that set off that motion, the phonons' mean energy is 15 meV, and so the Huang–Rhys factor is 24. That makes the band 0.17 eV wide at half its height in the cold, and 0.33 eV at 300 K. The two states' parabolas cross 1.7 eV up, which is the classical barrier to capture without light. Any error in DD-RSH-CAM's gap passes into these energies. This capture is at the level (0/−1), 1.93 eV above the valence-band top and 0.53 eV below the conduction-band bottom. That isn't among the levels above, since the state at a charge of 0 misses being stable by 0.12 eV where it comes nearest. In that state, with one unpaired electron and 54% of the atoms' spin on four As and two Ge, it has 4 Se at 2.52 to 2.64 Å.", "At a charge of −3 at least one starting structure didn't settle, or moved atoms too far out for this cell, and is left out. That near the conduction-band bottom, and at so high a charge, (−1/−2) may not lie in the gap at all, given the error of the correction for the cell's size. At a charge of −1 or −2 the defect has more electrons than its kind usually holds. The extra electrons may be trapped on the host's atoms beside it, and no run shows whether they would be lower if trapped far away.", "These further numbers aren't settled. Another state at a charge of −3 isn't counted, since a rearrangement reached the far half of the cell before the hybrid's own relaxation. If it is counted, then by DD-RSH-CAM's own states, at +1, 0, −1, −2 and −3, (−1/−3) lies 0.12 eV below the conduction-band bottom."]}, "run_times": ["HSE06 single point, with a search for lower states, in our DFT code, 2 runs (48 to 49 atoms): 233 to 276 s each on 8 vCPUs (Intel Xeon).", "HSE06 relaxation, with a search for lower states, in our DFT code, 7 runs (48 to 49 atoms): 140 to 1,459 s each on 8 vCPUs (AMD EPYC, Intel Xeon).", "HSE06 band edges of the host in our DFT code (24 atoms): 22 s on 16 vCPUs (AMD EPYC).", "HSE06 relaxation of the host's own cell in our DFT code (24 atoms): 262 s on 8 vCPUs (Intel Xeon).", "HSE06 band edges of the host in our DFT code (24 atoms): 145 s on 8 vCPUs (Intel Xeon).", "DD-RSH-CAM single point, with a search for lower states, in our DFT code, 2 runs (48 to 49 atoms): 358 to 500 s each on 8 vCPUs (AMD EPYC, Intel Xeon).", "DD-RSH-CAM relaxation, with a search for lower states, in our DFT code, 7 runs (48 to 49 atoms): 387 to 2,102 s each on 8 vCPUs (AMD EPYC, Intel Xeon).", "DD-RSH-CAM band edges of the host in our DFT code (24 atoms): 45 s on 16 vCPUs (AMD EPYC).", "DD-RSH-CAM relaxation of the host's own cell in our DFT code (24 atoms): 362 s on 8 vCPUs (Intel Xeon).", "DD-RSH-CAM band edges of the host in our DFT code (24 atoms): 157 s on 8 vCPUs (Intel Xeon)."]}